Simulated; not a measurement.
{"formula": "BiF5", "space_group": "I4/m", "property": "vacancy", "of": {"defect": "Bi vacancy", "charge": 0}, "method": {"name": "r²SCAN+rVV10 supercell, relaxed in a fixed cell", "program": "dft", "known_error": "In 25 pure metals the vacancy's energy was 0.3 eV from the measured one on average and up to 1.1 eV off, and five vacancies other than O's in compounds with a gap were 0.2 to 1.1 eV too low; no alloy or metallic compound was checked, and of magnetic compounds only two oxides, whose O vacancies were 0.3 and 0.9 eV too high."}, "notes": ["It is in a supercell of 66 atoms that repeats every 10.2 Å.", "In the compound the chemical potential of Bi is at most its element's, and wherever it is lower, the vacancy costs less by as much.", "Only the neutral defect was calculated, though in a crystal with a gap a charged one may cost less.", "The values leave out spin–orbit coupling.", "The remaining notes are on the crystal's structure and ground state.", "The gap of a halide in r²SCAN+rVV10 is typically 25 to 35% too narrow, by our tests."], "caution": "Some of these results are doubtful; see the notes after them.", "values": {"formation_energy_with_its_atom_put_in_its_element_eV": 12.89, "the_same_with_no_atom_moved_eV": 16.12, "element_as": "rhombohedral Bi (space group R-3m)", "change_of_net_moment_muB": 1.0}, "structure": {"cell": {"a": 6.29, "c": 4.26}, "sites": [["Bi", "2a", 0, 0, 0], ["F", "2b", 0, 0, 0.5], ["F", "8h", 0.1019, 0.2955, 0]], "relaxed_in": "r²SCAN+rVV10", "starting_structure": "a measured one from the Crystallography Open Database"}, "ground_state": {"method": "r²SCAN+rVV10", "program": "dft", "energy_above_hull_meV_per_atom": 0, "magnetic_order": "none"}, "notes_on_the_results": {"notes": ["Relaxing moves the nearest atoms: 6 F by between 0.54 Å inwards and 0.05 Å outwards. That counts only the distance from the site, and the whole move is up to 1.09 Å. The distances that shorten by 0.4 Å or more, to under 3.6 Å, are 2 F–F from 2.78 to 1.38 Å, 1 F–F from 3.93 to 2.85 Å, 2 F–F from 4.00 to 3.26 Å and 1 F–F from 3.93 to 3.38 Å.", "The crystal's gap in r²SCAN+rVV10 is 2.74 eV, and the vacancy leaves 1.0 empty states about 0.2 eV above the valence band. Its filled levels lie up to about 0.1 eV above the valence band.", "Many real oxides, nitrides and halides trap a hole on one or two anions beside a cation's vacancy, and a functional without exact exchange tends to spread it. So such a vacancy's empty levels may lie much deeper in the gap, and nothing here shows that it is a shallow acceptor.", "A learned potential (PET-OMat) gave DFT its first guess. It also pushed the atoms around this vacancy to look for other minima, and the lowest that it reached in that way led DFT to the form that counts. Such a search can miss a still lower one. From the undistorted crystal, DFT reached the same energy. Five further starting structures for DFT had a new bond between two of the vacancy's anions, or one anion moved into the empty site. Those gave no clearly lower form. Also relaxed: the same site from a starting structure with bonded anions, 0.71 eV higher (its largest move is F's 1.80 Å, its shortest new contact is F–F at 1.40 Å and its highest filled level lies about 0.7 eV above the valence band); the same site from a starting structure with an anion in the empty site, 0.88 eV higher (its largest move is F's 2.16 Å, its shortest new contact is F–F at 1.40 Å and its highest filled level lies about 0.8 eV above the valence band); the same site from a starting structure with an anion in the empty site, 1.35 eV higher (its largest move is F's 2.97 Å, its shortest new contact is F–F at 1.40 Å and its highest filled level lies about 0.6 eV above the valence band).", "The remaining notes are on the crystal's structure and ground state.", "Its volume ends 8% smaller than in the measured structure from which it began. The calculation leaves out thermal and zero-point expansion.", "Learned potentials relaxed some other structures of this formula and put them higher, and DFT didn't calculate them, so one may still be lower."]}, "run_times": {"this_property": ["The learned potential PET-OMat, relaxations of a supercell with a vacancy (65 atoms, 1 defect position): 2.1 min on 16 vCPUs (AMD EPYC).", "r²SCAN+rVV10 relaxation in a fixed cell, 15 runs (8 k-points): from 22 s (66 atoms, 7 steps) to 4.2 min (65 atoms, spin-polarised, 23 steps) on 16 vCPUs (AMD EPYC), summing to 19 min.", "r²SCAN+rVV10 single point, 15 runs (65 atoms, spin-polarised): from 17 s (8 k-points) to 76 s (3×3×3 k-mesh) on 16 vCPUs (AMD EPYC), summing to 9.3 min.", "r²SCAN+rVV10 single point, 2 runs (6 atoms): 7 s (88 k-points) and 13 s (297 k-points) on 4 vCPUs (AMD EPYC).", "Together these used 8.2 vCPU-hours.", "Its runs, timed or not, include those on the perfect crystal, but not any shared ones behind its element's energy."]}}